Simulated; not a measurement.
{"step": "Al(CH3)2Cl* → Al(CH3)Cl* + CH3*", "covered_by": "O*, 18 in the cell, or 16.7 a nm²", "face": "RuAl(100)", "about": "Part of a network of reactions for the thermal atomic layer deposition of RuAl on itself. The slab was cut from the crystal at rev-vdW-DF2's lattice (a = 2.993 Å), and is 8.8 Å thick, with its lowest 57% of atoms held and Al outermost. In rev-vdW-DF2 it had the lowest surface energy of 8 endings of 5 low-index faces that aren't polar, each in its smallest cell, at chemical potentials midway between those of the film's equilibria with its two neighbouring solids. In rev-vdW-DF2's tests of this slab with Cl, CO and an adatom, a finer k-mesh than the energies' moved an energy of adsorption by up to 0.02 eV (0.9%), a wider cell (where the site was the same) by 0.02 eV (0.9%), and more held layers by 0.02 eV (1.2%), where the percentages are of those energies' mean size.", "method": "Plane-wave PAW DFT in our DFT code. rev-vdW-DF2 made the structures and vibrations, from starts that learned potentials proposed, and r²SCAN+rVV10, optB88-vdW and RPBE are single points on those structures. optB88-vdW is close kin to rev-vdW-DF2, so their agreement shows little. RPBE has no dispersion, so it binds large fragments too weakly, to the slab and to each other. A star marks what is adsorbed. Energies are electronic, with no zero-point energy unless they say so. PET-MAD ran with D3 dispersion. The slab is Al48Ru36, with its lowest 48 atoms held, in a cell of 1.07 nm² by 27.5 Å, with a dipole correction. Its k-mesh is 2×2 shifted for structures and 3×3 for energies, which are extrapolated from a Gaussian smearing of 0.2 eV. Each energy had a search for lower electronic states. rev-vdW-DF2's also tested for a magnet, and the other methods have spin only where it found one. In a bond or a structure the slab's atoms are marked (s) and the layer's (l), and z is from the slab's highest atom under the layer alone. Atoms count as bonded within 1.22 times the sum of their covalent radii plus 0.1 Å, and hollows of different stacking aren't told apart. Wavenumbers are with the slab held still, so by the reduced mass the stretch of a bond to one of its atoms is too low, by up to about half where that atom is much the lighter. The layer is held still too, so the stretch of a heavy atom's bond to one of its light atoms can be several times too low. The layer's copies are spectators, and whatever the equation names is added to them. Every structure has that same count, which stay whole on the slab but are arranged anew, and its energy is taken against the layer alone, as its own search arranged it, which needn't be the lowest way. What is added can squeeze the spectators into the rest of a small cell, which can cost more than on a wide face at this coverage. Only a metal atom that is added, bare or in a complex, may bond to spectators, and not if one of its ligands is their like. Any other bond to one counts as another species, and so as another step. Whether such a layer would form, or last at a process's temperature, isn't tested here. Each reactant and product is at its lowest found, in a cell of its own with the whole layer. But Al(CH3)2Cl* was sought by landing the free molecule, so a lower form may lie behind a barrier. A path may pass through such a form, and the values still count from the given one.", "the_layer_alone_in_rev-vdW-DF2": {"copies_by_their_bonds": {"O to 2 Al and 2 Ru": 6, "O to 2 Al": 6, "O to 3 Al and 1 Ru": 6}, "copies_under_a_slab_atom": 6, "it_rebuilds_the_face": "It moves atoms of the slab by up to about 1.1 Å."}, "search": "The learned potential PET-MAD began 36 scans and 80 guesses with the bonds half made, tried tops in 112 further arrangements of the spectators, and refined the lowest.", "known_errors": ["Against 15 barriers of small molecules on Ru, Rh, Ir and NiAl, derived from measurements (three are those of functionals that match molecular beams, one of them RPBE), the mean absolute error was 0.41 eV (46% of the mean size) in rev-vdW-DF2, 0.50 (55%) in r²SCAN+rVV10, 0.35 (39%) in optB88-vdW and 0.16 (18%) in RPBE. On average rev-vdW-DF2 put the 7 from the gas 0.56 eV (77%) too low, the 5 splittings on the surface 0.29 eV (31%) too low and the 3 recombinations 0.28 eV (22%) too high. In rev-vdW-DF2, 29 differences between them of over 0.2 eV (0.87 on average) were 58% off, and 86% had the right sign. So rev-vdW-DF2 missed our pass mark (0.2 eV and 25%, with differences under 50% off and 85% right in sign). RPBE met it. Trends between faces are barely tested. No measured case had a halogen, a precursor or a large ligand, or was on Mo or a silicide.", "In all 26 whole reactions that were checked against tabulated enthalpies (of metal halides, carbonyls and RuO₄), all four methods put the way from the gaseous precursor to the film too far uphill, by a mean 1.6 to 1.9 eV a molecule (47% to 57% of the mean size). Their spread doesn't show this error, and how it's shared among the steps is unknown.", "That check is of clean faces. Among spectators only two values were checked, water's binding among O on Ru and CO's barrier to burning among O on Rh (with 0.44 of a layer, against the measured 0.5), and the mean absolute error was 0.18 eV (20% of the mean size) in rev-vdW-DF2, 0.33 (37%) in r²SCAN+rVV10, 0.18 (21%) in optB88-vdW and 0.27 (30%) in RPBE. These are too few for a pass.", "A lower arrangement may exist. A fragment that is no step's reactant has seldom had such a start.", "Of 161 random states and tops on covered faces, a search twice as long from another seed found one lower by over 0.1 eV for 29 (18%), by 1.12 eV at most, and only a higher one for 25. It found one for 1 of the 2 that had none.", "In 14 random cases with no spin in the narrower cells, VASP's r²SCAN+rVV10 gave the saddles' heights over their two ends within 0.008 eV of this program's on average (1.0% of their mean size), and 0.04 eV at worst."], "outcome": "Its barrier is unknown, which doesn't show that the step is slow. DFT converged no saddle on the lowest proposed path, and gave no sound estimate of its top.", "notes": ["Al(CH3)2Cl* is bound differently on the clean face (Al to 4 Al and 1 Ru; C to 1 Al; Cl to 1 Al), so the two faces' values are of unlike states."], "doubts": ["Some of these results are doubtful; see the notes after them."], "notes_on_the_results": {"doubts": ["Al(CH3)2Cl*, with the layer, moves an atom of the slab by about 1.67 Å, so it doesn't simply lie on the face as that was cut.", "On PET-MAD 19 of 112 starts of Al(CH3)2Cl* broke up, so it may split where it reaches the slab, as most of those starts put it in a ready hole in the layer. Its state is only the lowest that stayed whole.", "CH3*, with the layer, moves an atom of the slab by about 1.46 Å, so it doesn't simply lie on the face as that was cut.", "In rev-vdW-DF2 2 of 3 starts of CH3* didn't stay as they were. The lowest of those moved an atom of the surface by 2.2 Å, 1.18 eV below the given state, which may be short-lived."]}, "run_times": ["a search for a fragment's layers with the learned potential PET-MAD (109 atoms): 3,048 s on 16 vCPUs (AMD EPYC).", "anneals by molecular dynamics, and relaxations with a learned potential, and not DFT (102 atoms): 70 s on one shared H100.", "relaxations with a learned potential, and not DFT (102 atoms): 1 s on one shared H100.", "rev-vdW-DF2 relaxation of a slab in our DFT code (102 atoms): 47 s on 16 vCPUs (AMD EPYC).", "rev-vdW-DF2 single point on a slab in our DFT code, with a search for lower electronic states, 3 runs (102 atoms): 36 to 845 s each on 16 vCPUs (AMD EPYC, Intel Xeon).", "a search for a fragment's poses with the learned potential PET-MAD (94 atoms): 673 s on 16 vCPUs (AMD EPYC).", "a search for a step's saddles with the learned potential PET-MAD, 2 runs (94 to 112 atoms): 2,066 to 4,075 s each on 16 vCPUs (AMD EPYC).", "a search for a fragment's poses among spectators with the learned potential PET-MAD (112 atoms): 2,356 s on 16 vCPUs (Intel Xeon).", "rev-vdW-DF2 search for a saddle and its ends in our DFT code, with the learned potential PET-MAD choosing the steps, 2 runs (112 atoms): 1,934 to 2,339 s each on 16 vCPUs (AMD EPYC, Intel Xeon).", "r²SCAN+rVV10 single point on a slab in our DFT code, with a search for lower electronic states (102 atoms): 321 s on 16 vCPUs (Intel Xeon).", "optB88-vdW single point on a slab in our DFT code, with a search for lower electronic states (102 atoms): 43 s on 16 vCPUs (AMD EPYC).", "RPBE single point on a slab in our DFT code, with a search for lower electronic states (102 atoms): 57 s on 16 vCPUs (AMD EPYC).", "rev-vdW-DF2 relaxation of a held top in our DFT code, with the learned potential PET-MAD choosing the steps (112 atoms): 379 s on 16 vCPUs (AMD EPYC)."]}